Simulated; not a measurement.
{"formula": "Tl2SeS4", "space_group": "C2/m", "property": "relaxed structure and formation energy", "method": {"name": "r²SCAN+rVV10", "program": "our DFT code"}, "notes": ["A learned potential took the relaxation's first steps, and DFT finished it. No distortion of lower symmetry was looked for, except any that an order of spins or orbitals brings, so the crystal may be unstable against one.", "The values with spin–orbit coupling rest on a further run, with no atom moved. All the others leave it out. In our tests on six compounds, our DFT code and VASP differed by 0.01 eV per atom on average in the coupling's effect on the formation energy.", "The hull is built from a list of measured and predicted phases of these elements, in the same method. Most of those were relaxed by a learned potential and then loosely by DFT, which in a few left the potential's cell as it was.", "Without spin–orbit coupling, which lowers free atoms of Tl, Pb, Bi and Po, the cohesive energy is too high.", "The formation energy is relative to hcp Tl, trigonal Se and orthorhombic S₈.", "Our list of phases has no other structure of this formula, so none was compared.", "Without spin–orbit coupling, a narrow gap in r²SCAN+rVV10 of a compound of Sb, Te, Hg or Tl can be too wide as well as too narrow.", "With spin–orbit coupling a gap in r²SCAN+rVV10 is usually too narrow, so it needn't be nearer the real one than the gap without."], "caution": "Some of these results are doubtful; see the notes after them.", "values": {"formation_energy_eV_per_atom": -0.175, "energy_above_hull_meV_per_atom": 31, "cohesive_energy_eV_per_atom": 2.99, "band_gap_eV": 0.62, "gap_is_direct": false, "least_direct_gap_eV": 1.03, "density_g_per_cm3": 5.89, "volume_Å3_per_atom": 24.82, "magnetic_order": "none", "formation_energy_with_spin_orbit_eV_per_atom": -0.132, "band_gap_with_spin_orbit_eV": 0.5, "least_direct_gap_with_spin_orbit_eV": 0.97, "dimensions_of_bonding": 3, "is_polar": false, "nearest_neighbours_Å": {"S–S": 2.06, "Se–S": 2.55, "Tl–S": 3.17}, "neighbours": {"Tl": "8 S (2 at 3.17, 2 at 3.29 and 4 at 3.40 Å), 1 Se at 3.39 Å and 1 Tl at 3.69 Å", "Se": "4 S at 2.55 Å and 2 Tl at 3.39 Å", "S": "1 S at 2.06 Å, 1 Se at 2.55 Å (S–S–Se 102°) and 4 Tl (1 at 3.17, 1 at 3.29 and 2 at 3.40 Å)"}, "lowest_mixture_of_other_formulas": [{"formula": "Tl2S5", "space_group": "P2_12_12_1", "share_of_atoms": 0.5, "formation_energy_eV_per_atom": -0.2, "structure_is_from": "the Materials Project"}, {"formula": "TlSe", "space_group": "I4/mcm", "share_of_atoms": 0.286, "formation_energy_eV_per_atom": -0.371, "structure_is_from": "the Materials Project"}, {"formula": "S", "share_of_atoms": 0.214}], "energy_above_that_mixture_meV_per_atom": 31}, "structure": {"cell": {"a": 10.285, "b": 8.061, "c": 4.65, "beta": 115.65}, "sites": [["Tl", "4i", 0.3197, 0, 0.6606], ["Se", "2a", 0, 0, 0], ["S", "8j", 0.0815, 0.2246, 0.7282]], "relaxed_in": "r²SCAN+rVV10", "before_relaxation": {"source": "a calculated one, made by putting other elements into a structure from the Materials Project or the Crystallography Open Database and relaxing it with the learned potential PET-OMat", "space_group": "C2/m", "cell": {"a": 10.518, "b": 8.265, "c": 4.731, "beta": 113.76}, "sites": [["Tl", "4i", 0.3119, 0, 0.6433], ["Se", "2a", 0, 0, 0], ["S", "8j", 0.0763, 0.2227, 0.7207]]}}, "notes_on_the_results": {"notes": ["With a gap as narrow as this crystal's, r²SCAN+rVV10 can put the wrong valley lowest, as it does in Ge.", "Through its 8 S, Tl shares faces with 2 Tl, edges with 6 Tl and 3 Se, and corners with 4 Tl and 2 Se. Through its 4 S, Se shares edges with 6 Tl, and corners with 4 Tl.", "No moments survive from a start with parallel spins.", "The band gap is indirect, from a point near k = (0.09, 0.01, 0.26) to a point near k = (0.79, 0, −0.21). The least direct gap lies at a point near k = (0.4, 0, 0.29). Here k is in the reciprocal axes of the conventional cell."], "on_the_method": {"known_error": "On compounds with a large volume per atom in our tests, it missed measured formation enthalpies by 0.06 eV per atom and volumes by 1.7% on average. Its competing phases and elements may have used any of our builds. Put on one zero, their energies agreed within 0.13 meV per atom in nine of ten, but about one magnetic run in fifty ended in another state."}}, "run_times": {"relaxation_and_ground_state": ["The learned potential PET-MAD, first guess at the structure, which DFT may not use (7 atoms): 11 s on 4 vCPUs (Intel Xeon).", "Our DFT code, r²SCAN+rVV10 single point, 2 runs (7 atoms): 6 s (60 k-points, spin-polarised) and 7 s (81 k-points) on 4 vCPUs.", "Our DFT code, r²SCAN+rVV10 relaxation, 2 runs (7 atoms): 6 s (96 k-points, 8 steps) and 9 s (256 k-points, 4 steps) on 16 vCPUs.", "Our DFT code, r²SCAN+rVV10 single point with band energies, 2 runs (7 atoms, 147 k-points): 8 s (bands at 222 k-points) and 10 s (bands at 85 k-points) on 16 vCPUs (Intel Xeon).", "Our DFT code, r²SCAN+rVV10 single point with band energies (7 atoms, 147 k-points, bands at 63 k-points): 12 s on 4 vCPUs (Intel Xeon).", "Our DFT code, r²SCAN+rVV10+SOC single point with band energies, 2 runs (7 atoms, 81 k-points): 6 s (bands at 15 k-points) and 8 s (with a search for the band edges over many further k-points) on 16 vCPUs (Intel Xeon).", "Together these used 15 vCPU-minutes."]}}